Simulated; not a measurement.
{"formula": "LiTlCl4", "space_group": "C2/m", "property": "one free layer's structure and bands, and the energy to peel it off the crystal", "method": {"name": "r²SCAN+rVV10, with HSE06 for the gap that is marked so", "program": "dft", "known_error": "In our tests its exfoliation energies lay within the wide scatter of measurements for three crystals and 35% under the one measurement for a fourth, the gaps of 11 monolayers were on average a fifth narrower than tunnelling spectra give on a substrate (which itself narrows them), and the ionisation energies of three dichalcogenides were within 0.15 eV of the usual values on a substrate, so that with the narrow gaps their affinities came out 0.4 to 0.6 eV too large, while wide-gap BN's ionisation energy was 1.5 eV too small. Those tests were all without HSE06."}, "notes": ["The layer's other figures leave out spin–orbit coupling.", "The shortest contact between the crystal's layers is Cl–Cl.", "The layer was relaxed with about 14 Å of vacuum between its images, keeping its symmetry, and wasn't tested for distortions or unstable vibrations. Its cell is converged to about 0.3% by its stress, with any steps made between relaxations in fixed cells.", "The space group and the ground state are the bulk crystal's, as are the sizes of the errors in the later notes, though their warnings about the method hold for the layer too.", "The remaining notes are on the crystal's structure and ground state.", "The gap of a halide in r²SCAN+rVV10 is typically 25 to 35% too narrow, by our tests."], "caution": "Some of these results are doubtful; see the notes after them.", "structure": {"free_layer": {"layer_group_in_its_standard_setting": "p2/m11", "cell": {"a": 3.834, "b": 6.356, "gamma": 90.0}, "columns": ["element", "x", "y", "height_Å"], "atoms": [["Li", 0.0, 0.0, 0.0], ["Tl", 0.5, 0.5, 0.0], ["Cl", 0.0, 0.3233, -1.5], ["Cl", 0.5, 0.8264, -1.373], ["Cl", 0.5, 0.1736, 1.373], ["Cl", 0.0, 0.6767, 1.5]], "relaxed_in": "r²SCAN+rVV10"}, "bulk_crystal": {"cell": {"a": 13.167, "b": 3.846, "c": 6.352, "beta": 117.42}, "sites": [["Li", "2a", 0, 0, 0], ["Tl", "2d", 0, 0.5, 0.5], ["Cl", "4i", 0.1278, 0, 0.7994], ["Cl", "4i", 0.3826, 0, 0.714]], "relaxed_in": "r²SCAN+rVV10", "starting_structure": "a calculated one from the Alexandria database"}}, "values": {"exfoliation_energy_meV_per_Å2": 11.3, "exfoliation_energy_meV_per_atom": 46, "layer_band_gap_eV": 2.82, "layer_gap_is_direct": true, "layer_valence_top_at": "Γ", "layer_conduction_bottom_at": "Γ", "layer_band_gap_hse06_eV": 3.56, "layer_band_gap_with_spin_orbit_eV": 2.82, "layer_ionisation_energy_eV": 8.45, "layer_electron_affinity_eV": 5.63, "layer_magnetic_order": "none", "layer_thickness_between_outermost_nuclei_Å": 3.0, "layer_strain_when_freed_percent": {"least": -0.3, "greatest": 0.1}, "layer_spacing_in_the_crystal_Å": 5.84, "shortest_contact_between_layers_Å": 3.6}, "ground_state": {"method": "r²SCAN+rVV10", "program": "dft", "energy_above_hull_meV_per_atom": 1, "magnetic_order": "none"}, "notes_on_the_results": {"notes": ["Where the edges lie is less sure than the gap, since other valleys may come close.", "In HSE06, by the DFT code, at the same positions and without spin–orbit coupling, the layer's gap is 3.56 eV, direct or nearly so. The crystal's gap in HSE06 is 3.25 eV.", "In the DFT code's r²SCAN+rVV10, the layer's gap is 2.82 eV with spin–orbit coupling and 2.82 eV without.", "The remaining notes are on the crystal's structure and ground state.", "Learned potentials relaxed some other structures of this formula and put them higher, and DFT didn't calculate them, so one may still be lower."]}, "run_times": {"this_property": ["r²SCAN+rVV10 single point, 10 runs (6 atoms): from 5 s to 9 s (both of those: 120 k-points) on 4 vCPUs (AMD EPYC), summing to 75 s.", "r²SCAN+rVV10 relaxation in a fixed cell, 4 runs (6 atoms, 24 k-points, cell with vacuum): from 13 s (5 steps) to 16 s (4 steps) on 4 vCPUs (AMD EPYC), summing to 58 s.", "r²SCAN+rVV10 single point with band energies, 2 runs (6 atoms, 24 k-points, bands at 68 k-points, cell with vacuum): 9 to 10 s each on 16 vCPUs (AMD EPYC).", "r²SCAN+rVV10 single point with band energies, 2 runs (6 atoms, 24 k-points, bands at 11 k-points, cell with vacuum): 7 to 8 s each on 4 vCPUs (AMD EPYC).", "HSE06 single point with band energies, 2 runs (6 atoms): 10 s (72 k-points, bands at 2 k-points) and 13 s (24 k-points, bands at 5 k-points) on 16 vCPUs (AMD EPYC).", "r²SCAN+rVV10+SOC single point with band energies (6 atoms, 16 k-points, bands at 12 k-points, cell with vacuum): 7 s on 16 vCPUs (AMD EPYC).", "Together these used 23 vCPU-minutes."]}}